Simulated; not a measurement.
{"formula": "NaUO3Cl", "space_group": "P2_1/m", "property": "spin–orbit splittings at the band edges", "method": {"name": "r²SCAN with spin–orbit coupling", "program": "dft", "known_error": "In our tests on 11 semiconductors with no atom heavier than tellurium, r²SCAN's split-off energies were typically 5% under the measured ones (in Carrier and Wei, arXiv:cond-mat/0403409), while its gaps are usually too narrow, and its spin splittings have had only one test against measurement (Sakano et al., arXiv:1205.3005)."}, "notes": ["The bands, and so the gap, were made self-consistent with spin–orbit coupling, with no atom moved.", "The crystal has an inversion, which with time reversal keeps every level twofold, so no band's spins are split.", "Coordinates of k are in the reciprocal axes of the conventional cell.", "The remaining notes are on the crystal's structure and ground state.", "Where empty 5f levels set the gap, that in r²SCAN+rVV10 can be far narrower than a hybrid functional's, and we haven't tested it against measurement.", "With spin–orbit coupling a gap in r²SCAN+rVV10 is usually too narrow, so it needn't be nearer the real one than the gap without."], "values": {"r²SCAN_gap_without_the_coupling_eV": 2.25, "r²SCAN_gap_with_the_coupling_eV": 1.79, "valence_top_at": "Γ", "conduction_bottom_at": "near k = (0.46, 0.15, −0.46)", "valence_spin_splitting_meV": 0, "valence_spin_splitting_coefficient_α_eV_Å": 0, "conduction_spin_splitting_meV": 0, "conduction_spin_splitting_coefficient_α_eV_Å": 0}, "structure": {"cell": {"a": 6.15, "b": 4.009, "c": 8.674, "beta": 94.12}, "sites": [["Na", "2e", 0.118, 0.25, 0.1841], ["U", "2e", 0.3981, 0.25, 0.8262], ["O", "2e", 0.1237, 0.25, 0.8974], ["O", "2e", 0.5156, 0.25, 0.0859], ["O", "2e", 0.6678, 0.25, 0.7525], ["Cl", "2e", 0.7736, 0.25, 0.3866]], "relaxed_in": "r²SCAN+rVV10", "starting_structure": "a calculated one, made by putting other elements into a structure from the Materials Project or the Crystallography Open Database and relaxing it with the learned potential PET-OMat"}, "ground_state": {"method": "r²SCAN+rVV10", "program": "dft", "energy_above_hull_meV_per_atom": 22, "magnetic_order": "none"}, "notes_on_the_results": {"notes": ["Without the coupling, neither edge is a threefold level that lies clear of the other bands, so no split-off energy is given."]}, "run_times": {"this_property": ["r²SCAN single point, 2 runs (12 atoms): 11 s (192 k-points) and 14 s (48 k-points) on 4 vCPUs.", "r²SCAN single point with band energies (12 atoms, 48 k-points, bands at 109 k-points): 13 s on 16 vCPUs (Intel Xeon).", "r²SCAN single point with band energies (12 atoms, 48 k-points, bands at 47 k-points): 7 s on 4 vCPUs (AMD EPYC).", "r²SCAN+SOC single point with band energies (12 atoms, 48 k-points, with a search for the band edges over many further k-points): 19 s on 16 vCPUs (Intel Xeon).", "Together these used 11 vCPU-minutes."]}}